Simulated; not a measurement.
{"formula": "Ba4Zn2In", "space_group": "R-3m", "property": "Bader charges", "method": {"name": "r²SCAN, with Bader's analysis of the density", "program": "our DFT code", "known_error": "In our tests on over 100 crystals, our DFT code's and VASP's mean charges of an element differed by 0.01 e in the median, and by about 0.3 e at most, in perchlorates, where our DFT code's match a calculation with all the electrons."}, "notes": ["Sites are numbered by element in the order of the structure's list, and are given only where an element's atoms differ by 0.05 e or more.", "A Bader charge is not an oxidation state: in a salt it's usually smaller, and in an alloy it also counts how the atoms share the space.", "Our own script averages the atoms' charges, and gives any maximum of the density on a bond between two like atoms of a non-metal or metalloid to those atoms."], "caution": "Some of these results are doubtful; see the notes after them.", "values": {"mean_charges_e": null}, "structure": {"cell": {"a": 5.876, "c": 28.537}, "sites": [["Ba", "6c", 0, 0, 0.1244], ["Ba", "6c", 0, 0, 0.3764], ["Zn", "6c", 0, 0, 0.2517], ["In", "3a", 0, 0, 0]], "relaxed_in": "r²SCAN", "starting_structure": "a calculated one from the Alexandria database"}, "ground_state": {"method": "r²SCAN", "program": "our DFT code", "energy_above_hull_meV_per_atom": 73, "magnetic_order": "ferromagnetic", "kind_of_order_is_decided_in_this_method": false}, "notes_on_the_results": {"notes": ["A run for this analysis departs from the ground state's: a moment differs by 0.19 μB. So one of the two isn't converged, or they are in different states. For that reason its figures, which follow, don't count as the crystal's values.", "Bader charges, in e, as each element's mean: Ba +0.98, Zn −1.27 and In −1.38.", "Where an element's atoms differ, their charges by site are: Ba1 +0.93 and Ba2 +1.03.", "The atoms' regions have mean volumes, in Å³, of: Ba 36.8, Zn 46.0 and In 45.2.", "The remaining notes are on the crystal's structure and ground state.", "The magnetic order is undecided, since the lowest states are too close to rank with confidence. DFT often gives a metal weak moments that the real one lacks, so this one's may not be real."]}, "run_times": {"this_property": ["Our DFT code, r²SCAN single point with Bader charges, 2 runs (7 atoms, 338 k-points, spin-polarised): 1.8 to 1.9 min each on 4 vCPUs (AMD EPYC)."]}}